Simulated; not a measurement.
{"formula": "Na2Al2O(BO3)2", "space_group": "P-31c", "property": "phonon spectrum", "method": {"name": "harmonic phonons by finite displacements in r²SCAN", "program": "Our DFT code for the forces and phonopy 4.13 for the interpolation, with our own scripts for the force constants and sums", "known_error": "In our tests of r²SCAN, 11 of 136 crystals with a measured structure had an imaginary mode, and in 7 crystals whose lowest mode was at 20i to 73i cm⁻¹, VASP's lay within 9 cm⁻¹ of it."}, "notes": ["The force constants are from frozen waves at 4 distinct wavevectors, on a superlattice that is at least 9 Å across.", "The LO–TO splitting is from Born charges and ε∞ found by perturbation theory in our DFT code with r²SCAN.", "The optical frequencies at Γ are without the shift of the longitudinal modes.", "The zone's boundary is listed only where a wave doubles the cell.", "The dispersion's lines are in the reciprocal axes of the conventional cell, and run from Γ up to the wave that doubles the primitive cell. A point with * is interpolated, which is least sure for the lowest branches, and can make a real mode imaginary. At ζ = 0 the longitudinal modes have their shift for that direction. On a superlattice under 10 Å across, a low mode with * can be off by half or more, as one was in our test of HfVGe. A mode with * that lies below the lowest calculated one may be the interpolation's own error.", "A negative frequency is an imaginary one.", "The remaining notes are on the crystal's structure and ground state.", "The gap in r²SCAN is typically 20 to 30% too narrow, by our tests."], "caution": "Some of these results are doubtful; see the notes after them.", "values": {"has_imaginary_modes": true, "most_imaginary_frequency_cm-1": -71, "most_imaginary_at": "M", "highest_frequency_cm-1": 1413, "optical_frequencies_at_gamma_cm-1": [-67, -67, -22, -22, 44, 44, 55, 59, 59, 99, 99, 99, 100, 100, 111, 111, 128, 174, 179, 179, 206, 206, 222, 242, 244, 244, 247, 247, 271, 302, 314, 314, 317, 318, 318, 405, 406, 482, 497, 518, 518, 519, 519, 521, 521, 522, 522, 608, 620, 720, 741, 753, 758, 777, 777, 777, 777, 778, 778, 778, 778, 1006, 1016, 1019, 1024, 1026, 1061, 1278, 1278, 1279, 1279, 1284, 1284, 1285, 1285], "highest_longitudinal_frequency_at_gamma_cm-1": 1413, "frequencies_at_zone_boundary_cm-1": {"M": [-71, -64, -51, 20, 32, 34, 56, 62, 87, 90, 96, 101, 139, 148, 150, 152, 167, 186, 188, 192, 195, 206, 207, 209, 215, 219, 231, 236, 253, 265, 292, 304, 306, 315, 341, 346, 360, 368, 383, 387, 430, 436, 458, 461, 464, 465, 538, 542, 572, 574, 608, 615, 723, 727, 731, 734, 750, 755, 769, 775, 788, 788, 788, 790, 979, 980, 1044, 1046, 1047, 1048, 1299, 1300, 1308, 1309, 1359, 1368, 1381, 1389], "L": [-64, -64, -48, -48, 30, 30, 65, 65, 86, 86, 106, 106, 140, 140, 150, 150, 179, 179, 187, 187, 202, 202, 208, 208, 220, 220, 231, 231, 258, 258, 303, 303, 307, 307, 342, 342, 365, 365, 384, 384, 434, 434, 460, 460, 464, 464, 540, 540, 573, 573, 612, 612, 725, 725, 732, 732, 752, 752, 772, 772, 788, 788, 789, 789, 980, 980, 1045, 1045, 1048, 1048, 1300, 1300, 1308, 1308, 1363, 1363, 1385, 1385], "A": [-53, -53, -53, -53, 30, 30, 30, 30, 65, 65, 81, 81, 81, 81, 106, 106, 106, 106, 122, 122, 194, 194, 194, 194, 201, 201, 246, 246, 246, 246, 264, 264, 316, 316, 316, 316, 320, 320, 406, 406, 499, 499, 518, 518, 518, 518, 522, 522, 522, 522, 614, 614, 744, 744, 756, 756, 777, 777, 777, 777, 778, 778, 778, 778, 1017, 1017, 1025, 1025, 1061, 1061, 1278, 1278, 1278, 1278, 1284, 1284, 1284, 1284]}, "dispersion_cm-1": {"(ζ, 0, 0)": {"ζ = 0": [-67, -57, -22, -22, 0, 0, 0, 44, 45, 55, 59, 59, 99, 99, 100, 100, 111, 111, 124, 128, 174, 179, 183, 206, 216, 222, 242, 244, 244, 247, 253, 271, 302, 314, 317, 318, 318, 323, 405, 406, 482, 497, 518, 518, 519, 521, 521, 522, 522, 564, 608, 620, 720, 741, 753, 758, 777, 777, 777, 777, 777, 778, 778, 810, 1006, 1016, 1019, 1024, 1026, 1061, 1278, 1278, 1279, 1284, 1284, 1285, 1285, 1413], "ζ = 1/4*": [-69, -45, -28, 22, 31, 58, 66, 68, 76, 82, 99, 102, 110, 119, 131, 141, 153, 162, 169, 171, 185, 192, 195, 198, 201, 214, 222, 227, 248, 252, 263, 266, 300, 312, 330, 330, 333, 337, 393, 404, 454, 458, 492, 492, 495, 496, 548, 551, 557, 562, 602, 611, 721, 731, 733, 741, 763, 766, 774, 777, 782, 788, 793, 802, 990, 995, 1028, 1029, 1040, 1041, 1289, 1289, 1296, 1297, 1324, 1344, 1354, 1404], "ζ = 1/2": [-71, -64, -51, 20, 32, 34, 56, 62, 87, 90, 96, 101, 139, 148, 150, 152, 167, 186, 188, 192, 195, 206, 207, 209, 215, 219, 231, 236, 253, 265, 292, 304, 306, 315, 341, 346, 360, 368, 383, 387, 430, 436, 458, 461, 464, 465, 538, 542, 572, 574, 608, 615, 723, 727, 731, 734, 750, 755, 769, 775, 788, 788, 788, 790, 979, 980, 1044, 1046, 1047, 1048, 1299, 1300, 1308, 1309, 1359, 1368, 1381, 1389]}, "(ζ, ζ, 0)": {"ζ = 0": [-67, -57, -22, -22, 0, 0, 0, 44, 45, 55, 59, 59, 99, 99, 100, 100, 111, 111, 124, 128, 174, 179, 183, 206, 216, 222, 242, 244, 244, 247, 253, 271, 302, 314, 317, 318, 318, 323, 405, 406, 482, 497, 518, 518, 519, 521, 521, 522, 522, 564, 608, 620, 720, 741, 753, 758, 777, 777, 777, 777, 777, 778, 778, 810, 1006, 1016, 1019, 1024, 1026, 1061, 1278, 1278, 1279, 1284, 1284, 1285, 1285, 1413], "ζ = 1/3*": [-79, -60, -60, -55, 5, 56, 73, 73, 85, 85, 105, 105, 155, 155, 161, 161, 174, 177, 177, 202, 210, 210, 218, 223, 231, 231, 236, 237, 279, 279, 288, 288, 300, 303, 337, 337, 354, 354, 362, 363, 418, 418, 466, 467, 472, 474, 565, 565, 589, 589, 596, 596, 722, 722, 726, 726, 732, 732, 751, 751, 795, 799, 807, 810, 978, 978, 1047, 1047, 1050, 1050, 1312, 1320, 1338, 1344, 1350, 1350, 1362, 1362], "ζ = 1/2": [-71, -64, -51, 20, 32, 34, 56, 62, 87, 90, 96, 101, 139, 148, 150, 152, 167, 186, 188, 192, 195, 206, 207, 209, 215, 219, 231, 236, 253, 265, 292, 304, 306, 315, 341, 346, 360, 368, 383, 387, 430, 436, 458, 461, 464, 465, 538, 542, 572, 574, 608, 615, 723, 727, 731, 734, 750, 755, 769, 775, 788, 788, 788, 790, 979, 980, 1044, 1046, 1047, 1048, 1299, 1300, 1308, 1309, 1359, 1368, 1381, 1389]}, "(0, 0, ζ)": {"ζ = 0": [-67, -67, -22, -22, 0, 0, 0, 44, 44, 59, 59, 99, 99, 99, 100, 100, 111, 111, 121, 128, 174, 179, 179, 206, 206, 222, 244, 244, 247, 247, 255, 271, 314, 314, 317, 318, 318, 323, 405, 406, 497, 502, 518, 518, 519, 519, 521, 521, 522, 522, 608, 620, 741, 749, 753, 758, 777, 777, 777, 777, 777, 777, 778, 778, 1016, 1018, 1024, 1026, 1061, 1061, 1278, 1278, 1279, 1279, 1284, 1284, 1285, 1285], "ζ = 1/4*": [-63, -63, -37, -37, 16, 16, 33, 41, 41, 66, 66, 90, 93, 93, 103, 103, 110, 110, 121, 125, 184, 184, 184, 202, 202, 216, 245, 245, 247, 247, 258, 269, 314, 314, 317, 317, 318, 322, 405, 406, 497, 501, 518, 518, 519, 519, 521, 521, 522, 522, 610, 618, 742, 747, 754, 757, 777, 777, 777, 777, 778, 778, 778, 778, 1016, 1018, 1024, 1025, 1061, 1061, 1278, 1278, 1279, 1279, 1284, 1284, 1285, 1285], "ζ = 1/2": [-53, -53, -53, -53, 30, 30, 30, 30, 65, 65, 81, 81, 81, 81, 106, 106, 106, 106, 122, 122, 194, 194, 194, 194, 201, 201, 246, 246, 246, 246, 264, 264, 316, 316, 316, 316, 320, 320, 406, 406, 499, 499, 518, 518, 518, 518, 522, 522, 522, 522, 614, 614, 744, 744, 756, 756, 777, 777, 777, 777, 778, 778, 778, 778, 1017, 1017, 1025, 1025, 1061, 1061, 1278, 1278, 1278, 1278, 1284, 1284, 1284, 1284]}}, "density_of_states": {"bin_width_cm-1": 100, "percent_of_modes": [9, 14, 13, 10, 7, 6, 2, 14, 1, 2, 5, 0, 2, 8, 0], "percent_imaginary": 5.0}, "mean_frequency_cm-1": null, "zero_point_energy_meV_per_atom": null, "vibrational_entropy_J_per_K_mol_atoms": null, "isochoric_heat_capacity_J_per_K_mol_atoms": null}, "structure": {"cell": {"a": 4.821, "c": 15.237}, "sites": [["Na", "2a", 0, 0, 0.25], ["Na", "2b", 0, 0, 0], ["Al", "4f", "1/3", "2/3", 0.1372], ["B", "4f", "1/3", "2/3", 0.6021], ["O", "2c", "1/3", "2/3", 0.25], ["O", "12i", 0.0394, 0.3923, 0.6022]], "relaxed_in": "r²SCAN", "starting_structure": "a measured one from the Crystallography Open Database"}, "ground_state": {"method": "r²SCAN", "program": "our DFT code", "energy_above_hull_meV_per_atom": 12, "magnetic_order": "none"}, "notes_on_the_results": {"notes": ["There are imaginary modes at 4 of the 4 wavevectors that were calculated. The lowest calculated mode is 71i cm⁻¹ at M. It has 60% of its kinetic energy on O and 36% on Na. So the crystal would distort at 0 K, unless zero-point motion prevents it. Heat can make such a structure stable, which harmonic phonons can't show.", "The sums over the modes don't count as values, since they need every mode to be real. With every imaginary mode, which is 5.0% of all, taken as a real one of the same size, the sums over the zone give a mean frequency of 509 cm⁻¹, a zero-point energy of 94.7 meV per atom, and at 298 K an entropy of 19.0 and a heat capacity of 16.0 J/(K·mol of atoms). The lowest gap in the spectrum runs from 406 to 418 cm⁻¹."]}, "run_times": {"this_property": ["Our DFT code, r²SCAN single point (26 atoms, 72 k-points): 15 s on 4 vCPUs (AMD EPYC).", "Our DFT code, r²SCAN single point, 65 runs: from 8 s (26 atoms, 72 k-points) to 33 s (52 atoms, 36 k-points) on 16 vCPUs, summing to 21 min.", "Our DFT code, r²SCAN DFPT permittivity and Born charges with their ground state (26 atoms, 48 k-points, further k-points of its own for the field's response): 10 s on 16 vCPUs (AMD EPYC).", "phonopy, phonon spectrum and thermal properties from given force constants (26 atoms): 7 s on 4 vCPUs (AMD EPYC).", "phonopy, phonon density of states from given force constants (26 atoms): 4 s on 4 vCPUs (AMD EPYC).", "phonopy, phonon dispersion from given force constants (26 atoms): 2 s on 4 vCPUs (AMD EPYC).", "Together these used 5.7 vCPU-hours."]}}